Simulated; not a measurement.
{"formula": "C8H10O5", "space_group": "P2_1", "property": "relaxed structure and formation energy", "method": {"name": "r²SCAN+rVV10", "program": "dft", "known_error": "On molecular and organic crystals with hydrogen in our tests, none with a Hubbard U, it put 14 formation energies 0.1 eV per atom below their measured enthalpies, and made volumes 5% too small, on average. Its competing phases and elements may have used any of our builds. Put on one zero, their energies agreed within 0.13 meV per atom in nine of ten, but about one magnetic run in fifty ended in another state."}, "notes": ["The hull is built from a list of measured and predicted phases of these elements, in the same method. Most of those were relaxed by a learned potential and then loosely by DFT, which in a few left the potential's cell as it was.", "The formation energy leaves out zero-point energy, which matters with so much hydrogen.", "The cohesive energy is relative to free atoms, and not to free molecules.", "An organic compound can lie far above the hull and still keep, since its bonds change only over high barriers.", "The groups are judged by their atoms' distances, and leave out bonds to metals.", "A label such as C1 counts that element's sites, in the structure's order.", "The formation energy is relative to graphite, H₂ molecules and O₂ molecules.", "Our list of phases has no other structure of this formula, so none was compared.", "In a crystal of molecules, the gap in r²SCAN+rVV10 was typically 35 to 45% narrower than by G₀W₀ in our tests."], "values": {"formation_energy_eV_per_atom": -0.399, "energy_above_hull_meV_per_atom": 297, "cohesive_energy_eV_per_atom": 4.72, "band_gap_eV": 3.87, "gap_is_direct": false, "least_direct_gap_eV": 3.93, "density_g_per_cm3": 1.63, "volume_Å3_per_atom": 8.24, "magnetic_order": "none", "covalent_groups_of_non_metals_per_formula_unit": {"C8H10O5": 1}, "dimensions_of_bonding": 0, "is_polar": true, "nearest_neighbours_Å": {"H–O": 0.98, "C–H": 1.08, "C–O": 1.21, "C–C": 1.34}, "neighbours": {"C1, C2, C3 and C4": "1 H at 1.08 to 1.10 Å, 1 O at 1.43 to 1.46 Å and 2 C at 1.46 to 1.52 Å", "C5": "1 H at 1.08 Å and 2 C at 1.34 and 1.47 Å (C–C–C 121°)", "C6": "3 C (1 at 1.34, 1 at 1.48 and 1 at 1.51 Å)", "C7": "3 H at 1.09 Å and 1 O at 1.44 Å", "C8": "2 O at 1.21 and 1.34 Å (124° apart) and 1 C at 1.48 Å", "H1, H2, H3, H5, H7, H8, H9 and H10": "1 C at 1.08 to 1.10 Å", "H4": "1 O at 0.98 Å, facing 1 O at 1.76 Å (O–H···O 172°)", "H6": "1 O at 0.99 Å, facing 1 O at 1.68 Å (O–H···O 165°)", "O1": "2 C at 1.43 and 1.46 Å (61° apart)", "O2 and O3": "1 H at 0.98 to 0.99 Å and 1 C at 1.43 Å", "O4": "1 C at 1.21 Å", "O5": "2 C at 1.34 and 1.44 Å (116° apart)"}, "lowest_mixture_of_other_formulas": [{"formula": "H2O", "space_group": "R-3", "share_of_atoms": 0.652, "formation_energy_eV_per_atom": -1.067, "structure_is_from": "the Materials Project"}, {"formula": "C", "share_of_atoms": 0.348}], "energy_above_that_mixture_meV_per_atom": 297}, "measured": ["Measured at 123 K: a = 8.614 Å, b = 4.566 Å, c = 11.099 Å and β = 112.52° (Lorbach et al., Chemical Communications, 2002; COD 7114329). The relaxed volume is 6.0% smaller. In the measured cell, the relaxed fractional coordinates put every atom but H within 0.13 Å of its measured place, and every H within 0.38 Å. A measured place of H is often rough, above all where it was found with X-rays, which hardly see H and put it too near the atom that it is bonded to.", "Measured: volume 8.77 Å³/atom (123 K, diffraction)."], "structure": {"cell": {"a": 8.519, "b": 4.444, "c": 10.851, "beta": 112.73}, "sites": [["C", "2a", 0.0001, 0, 0.1738], ["C", "2a", 0.0128, 0.5883, 0.6971], ["C", "2a", 0.1573, 0.4268, 0.9393], ["C", "2a", 0.1514, 0.4172, 0.6701], ["C", "2a", 0.3164, 0.416, 0.9165], ["C", "2a", 0.3147, 0.4047, 0.7925], ["C", "2a", 0.4047, 0.5354, 0.3449], ["C", "2a", 0.4759, 0.3312, 0.7775], ["H", "2a", 0.0465, 0.8275, 0.7076], ["H", "2a", 0.1041, 0.0996, 0.1538], ["H", "2a", 0.1062, 0.1867, 0.641], ["H", "2a", 0.1514, 0.8892, 0.4683], ["H", "2a", 0.1639, 0.4726, 0.039], ["H", "2a", 0.1823, 0.3819, 0.503], ["H", "2a", 0.3397, 0.3762, 0.2651], ["H", "2a", 0.3192, 0.7184, 0.3442], ["H", "2a", 0.4357, 0.3961, 1.0021], ["H", "2a", 0.4521, 0.4203, 0.4407], ["O", "2a", 0.0346, 0.1937, 0.8684], ["O", "2a", 0.1484, 0.0648, 0.4125], ["O", "2a", 0.1749, 0.5522, 0.5592], ["O", "2a", 0.3828, 0.9073, 0.1465], ["O", "2a", 0.4467, 0.1515, 0.6715]], "relaxed_in": "r²SCAN+rVV10", "before_relaxation": {"source": "a measured one from the Crystallography Open Database", "space_group": "P2_1", "cell": {"a": 8.614, "b": 4.566, "c": 11.099, "beta": 112.52}, "sites": [["C", "2a", 0.0083, 0, 0.1828], ["C", "2a", 0.0099, 0.5858, 0.6928], ["C", "2a", 0.144, 0.4249, 0.9299], ["C", "2a", 0.1483, 0.416, 0.6692], ["C", "2a", 0.3051, 0.4145, 0.9112], ["C", "2a", 0.3079, 0.4076, 0.7916], ["C", "2a", 0.4049, 0.5514, 0.3378], ["C", "2a", 0.4706, 0.3384, 0.7781], ["H", "2a", 0.0429, 0.7971, 0.7011], ["H", "2a", 0.0993, 0.1008, 0.1636], ["H", "2a", 0.1089, 0.2105, 0.6444], ["H", "2a", 0.1467, 0.9157, 0.4612], ["H", "2a", 0.148, 0.4792, 0.0183], ["H", "2a", 0.1887, 0.4178, 0.5136], ["H", "2a", 0.3282, 0.4591, 0.2572], ["H", "2a", 0.349, 0.7193, 0.3589], ["H", "2a", 0.408, 0.4128, 0.9852], ["H", "2a", 0.4361, 0.409, 0.4092], ["O", "2a", 0.0233, 0.1976, 0.8574], ["O", "2a", 0.1482, 0.0627, 0.4162], ["O", "2a", 0.177, 0.549, 0.5625], ["O", "2a", 0.3939, 0.9277, 0.1512], ["O", "2a", 0.4454, 0.1502, 0.68]]}}, "notes_on_the_results": {"notes": ["DFT reaches this structure both by itself and after a learned potential has taken the relaxation's first steps. No distortion of lower symmetry was looked for, except any that an order of spins or orbitals brings, so the crystal may be unstable against one.", "Its volume ends 6% smaller than in the measured structure from which it began. The calculation leaves out thermal and zero-point expansion.", "The strongest bonds, judged by their lengths, form separate C₈H₁₀O₅ groups, and the shortest contact between those is H–O at 1.68 Å. Between atoms other than H it is O–O at 2.65 Å.", "No moments survive from a start with parallel spins.", "The band gap is indirect, from a point near k = (0.5, 0.38, −0.01) to the zone-boundary point k = (0, 0, 0.5). The least direct gap lies at the zone-boundary point k = (0, 0, 0.5). Here k is in the reciprocal axes of the conventional cell."]}, "run_times": {"relaxation_and_ground_state": ["The learned potential PET-MAD, first guess at the structure, which DFT may not use (46 atoms): 40 s on 4 vCPUs (AMD EPYC).", "r²SCAN+rVV10 single point, 2 runs (46 atoms, 30 k-points, spin-polarised): 15 s each on 16 vCPUs (AMD EPYC).", "r²SCAN+rVV10 relaxation, 4 runs (46 atoms): from 14 s (18 k-points, 7 steps) to 35 s (30 k-points, 15 steps) on 16 vCPUs (AMD EPYC), summing to 90 s.", "r²SCAN+rVV10 single point with band energies, 3 runs (46 atoms, 32 k-points): from 13 s (bands at 28 k-points) to 23 s (bands at 73 k-points) on 16 vCPUs (AMD EPYC), summing to 49 s.", "Together these used 48 vCPU-minutes."]}}